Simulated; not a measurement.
{"formula": "Ba3HfF10", "space_group": "Cmcm", "property": "point defect", "of": {"defect": "interstitial Ba"}, "method": {"name": "HSE06 supercell at one k-point, with the atoms held where r²SCAN left them after a search in PBEsol, and corrected for its size", "program": "VASP 6.6.1, with our DFT code for the band gap and the permittivities, and pydefect 0.10.1 for the correction"}, "notes": ["Charges from +2 to 0 were calculated, in a supercell of 56 atoms whose images lie 10.6 Å apart. There, at one mean-value k-point, away from Γ, VASP relaxed seven defect structures with PBEsol, and then, with r²SCAN, the best at each charge that the defect held. A relaxation stops, often at its first step in the second functional, once it is predicted to gain under 4 meV more in the first or 8 meV in the second, and that gain is counted. One that runs out of steps may have up to 50 meV left. The size correction (after Kumagai and Oba) uses a static permittivity of 8.1 to 13.9 by axis.", "VASP then ran HSE06 on three of the defect's structures and on the perfect cell, with the atoms held. Those are the states that were stable in r²SCAN or might become so, and the hybrid hasn't tested any other charge. The valence-band top is the perfect cell's highest level, moved by r²SCAN's step from its k-point to the true top, and the gap of 9.0 eV is HSE06's by our DFT code. These values leave out spin–orbit coupling, which hardly changes the ground state's gap.", "Only its likeliest places were calculated, so a lower one may have been missed. Only the nearest neighbours are listed, so longer bonds may be left out.", "The remaining notes are on the crystal's structure and ground state.", "The gap of a halide in r²SCAN is typically 25 to 35% too narrow, by our tests."], "caution": "Some of these results are doubtful; see the notes after them.", "structure": {"cell": {"a": 10.964, "b": 13.302, "c": 6.084}, "sites": [["Ba", "4c", 0, 0.1117, 0.25], ["Ba", "8g", 0.2133, 0.3884, 0.25], ["Hf", "4c", 0, 0.68, 0.25], ["F", "8e", 0.1387, 0, 0], ["F", "8f", 0, 0.3976, 0.0394], ["F", "8g", 0.1621, 0.5961, 0.25], ["F", "16h", 0.1165, 0.2315, 0.5412]], "relaxed_in": "r²SCAN", "starting_structure": "a guess, made by putting other elements into another crystal's structure, and relaxing or resizing it with learned potentials"}, "values": {"host_band_gap_eV": 8.95, "stable_charges": [2, 1, 0], "further_charges_may_be_stable": true, "transition_levels": [{"charges": "+2/+1", "above_valence_band_eV": 6.68, "below_conduction_band_eV": 2.27}, {"charges": "+1/0", "above_valence_band_eV": 7.52, "below_conduction_band_eV": 1.43}]}, "ground_state": {"method": "r²SCAN", "program": "our DFT code", "energy_above_hull_meV_per_atom": 4, "magnetic_order": "none"}, "notes_on_the_results": {"notes": ["As the Fermi level rises through the gap, the defect's charge goes from +2 to +1, then 0. (+2/+1) lies 6.68 eV above the valence-band top and 2.27 eV below the conduction-band bottom. (+1/0) lies 7.52 eV above the valence-band top and 1.43 eV below the conduction-band bottom. No negative state was found to be stable in the gap.", "Counting from the valence-band top, the study from r²SCAN's energies, in the same gap, has (+2/+1) at 6.58 eV; (+1/0) at 7.51 eV.", "At a charge of +2, it has 8 F at 2.48 to 2.78 Å, and 2 F atoms have moved 1.0 to 1.2 Å away from it. At a charge of +1, with one unpaired electron and 77% of the atoms' spin on one Hf, it has 8 F at 2.53 to 2.71 Å and 1 Hf at 3.03 Å, and 2 F atoms have moved 1.0 to 1.2 Å away from it. At a charge of 0, it has 7 F at 2.46 to 2.82 Å, and one Hf atom has moved 1.2 Å away from it.", "No run was made at a negative charge, since the search stops where PBEsol shows no level of the defect's own for more electrons, so such a state isn't ruled out.", "HSE06 often makes so wide a gap too narrow, by a few tenths of an eV or, in the widest, by over 2 eV, so levels may lie further from one edge or both than is given, and one just inside the true gap may be missed."], "on_the_method": {"known_error": "This sort of defect wasn't checked systematically, but donors' levels deeper than 0.1 eV were 0.3 eV from measured ones on average, and anion vacancies' 0.5 eV."}}, "run_times": {"this_property": ["Our DFT code, r²SCAN single point (28 atoms, 24 k-points): 13 s on 4 vCPUs (AMD EPYC).", "Our DFT code, HSE06 single point with band energies (28 atoms, 3×3×3 k-mesh, bands at 1 k-point): 2.8 min on 16 vCPUs (AMD EPYC).", "Our DFT code, r²SCAN single point with band energies (28 atoms, 54 k-points, bands at 4 k-points): 26 s on 4 vCPUs (AMD EPYC).", "Our DFT code, r²SCAN DFPT Γ-point phonons, permittivity and Born charges with their ground state (28 atoms, 24 k-points, further k-points of its own for the field's response): 64 s on 16 vCPUs (AMD EPYC).", "pydefect, finite-size charge corrections, 9 runs: 2 to 3 s each on 4 vCPUs (AMD EPYC), summing to 21 s.", "Its runs, timed or not, include those on the perfect crystal, and the semilocal search for the defect's structures."]}}